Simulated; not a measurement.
{"material": "RuAl(110) on MgO(001) (rock salt structure)", "family": "metal films on oxides and halides", "design": {"metal": "RuAl(110)", "substrate": "MgO(001)"}, "interface": "RuAl(110) on MgO(001) (rock salt structure)", "metal_structure": "caesium chloride", "model": "A clean film on a clean face, at 0 K. It is strained to a common cell with at least six of its atoms to a layer, and never to a smaller one or a multiple of that, even where the two lattices match, so it usually meets the face at many different sites. The work of adhesion is the work to part them, or twice the metal's surface energy if that is less. The contact angle follows from it by the Young–Dupré equation.", "method": "r²SCAN+rVV10 with PAW at 450 eV, in the DFT code. The learned potential PET-MAD searched for the face's reconstruction and the film's placing, and DFT relaxed the lowest that it found, with the ceramic's lower half held and the film's outer layers rigid. There is no dipole correction. Each material's crystal and surface energy, and an insulator's band edges, were calculated once beforehand, and aren't among this design's timed runs.", "check_against_measurements": {"summary": "The work of adhesion was compared with published wetting, mostly read at second hand (Harding 1970, Ogino 1973, Li 1992, Gladkikh 2015, and others). Nearly all is of liquid drops, whose works were divided by 0.78, the median ratio of the liquids' measured tensions to the calculated surface energies. On 46 pairs, changes were 0.73 J/m² off, against 0.84 for predicting none, but changes of substrate alone were no better than predicting none, and Fe, Co and Ni on silica came out about 1 J/m² too low. So the least change is supported only for a change of metal. A single contact angle, fitted to all pairs, does better, at 0.60. Pairs that reacted in the laboratory were left out, though some are allowed here, such as Ti on MgO. The angle was not scored, and the height and the barrier are unchecked. Three pairs that were found later, on Y₂O₃ and BaTiO₃, were missed by 0.4 to 0.6 J/m², and leave those figures nearly as they are. Only 16 of the listed crystals were compared, so the rest are unchecked, as are films of Sb, Bi and compounds.", "properties": {"work of adhesion": {"bar": "missed, with an error in a change of 0.73 J/m² where at most 0.45 was allowed, and 73% of signs right where 80% were needed", "least_change_taken_as_resolved": "0.8 J/m²"}}, "failed": {"a work of adhesion's change between two substrates": "an error in a change of 0.68 J/m², against a bar of 0.45 and 0.60 for predicting no change"}}, "warnings": ["The film is perfectly ordered, and none of its elements is let gather at a face. Its contact angle is only formal."], "work_of_adhesion_J_per_m2": 0.9, "work_to_part_J_per_m2": 0.9, "work_to_part_before_sides_relax_J_per_m2": 1.16, "work_to_part_by_PET_MAD_J_per_m2": 0.69, "given_back_as_sides_relax_J_per_m2": {"film": 0.22, "ceramic": 0.04}, "contact_angle_degrees": 132, "metal_surface_energy_J_per_m2": 2.7, "ceramic_surface_energy_mean_of_both_faces_J_per_m2": 1.26, "first_layer_above_highest_ceramic_atom_angstrom": 2.59, "first_layer_to_nearest_ceramic_atom": {"Al–O": {"least_angstrom": 2.39, "mean_angstrom": 2.95, "film_atoms": 7, "film_atoms_near_the_least": 2, "near_means_within_angstrom": 0.35}, "Al–Mg": {"least_angstrom": 2.92, "mean_angstrom": 2.99, "film_atoms": 7, "film_atoms_near_the_least": 7, "near_means_within_angstrom": 0.35}, "Ru–O": {"least_angstrom": 2.36, "mean_angstrom": 2.79, "film_atoms": 7, "film_atoms_near_the_least": 4, "near_means_within_angstrom": 0.35}, "Ru–Mg": {"least_angstrom": 2.82, "mean_angstrom": 2.88, "film_atoms": 7, "film_atoms_near_the_least": 7, "near_means_within_angstrom": 0.35}}, "in_the_top_angstrom_of_a_cell_of_the_bare_face": "1 O and 1 Mg", "area_angstrom2": 88.0, "film_principal_strains": [0.0066, -0.0036], "angle_as_laid_between_film_shortest_in_plane_bond_and_face_shortest_repeat_degrees": 9.5, "k_mesh": [6, 1, 1], "electron_barrier_with_HSE06_edges_eV": 3.31, "ceramic_HSE06_gap_on_its_mesh_eV": 6.61, "barrier_range_over_the_middle_atoms_eV": 0.34, "barrier_definition": "The bulk's HSE06 conduction edge, lined up on the electrostatic potential at the slab's middle atoms, less the slab's r²SCAN+rVV10 Fermi level. The range is the span of those atoms' line-ups. That span is between single sites of a thin, relaxed slab, and isn't the mean's error. In 173 test designs the innermost atoms alone moved the mean by at most about 0.25 eV.", "bulk_HSE06_and_r2SCAN_edges_seconds_on_16_CPUs": 3, "crystals": ["RuAl is indexed in Pm-3m, with a = 2.977 Å, as DFT relaxed it. It started from the Crystallography Open Database's entry 1527371, which PET-MAD relaxed first."], "structure_relaxed_by_PET_MAD": {"cell_angstrom": [[2.966, 2.966, 0.0], [-14.832, 14.832, 0.0], [0.0, 0.0, 26.295]], "elements": ["O", "O", "O", "O", "O", "O", "O", "O", "O", "O", "Mg", "Mg", "Mg", "Mg", "Mg", "Mg", "Mg", "Mg", "Mg", "Mg", "O", "O", "O", "O", "O", "O", "O", "O", "O", "O", "Mg", "Mg", "Mg", "Mg", "Mg", "Mg", "Mg", "Mg", "Mg", "Mg", "O", "O", "O", "O", "O", "O", "O", "O", "O", "O", "Mg", "Mg", "Mg", "Mg", "Mg", "Mg", "Mg", "Mg", "Mg", "Mg", "O", "O", "O", "O", "O", "O", "O", "O", "O", "O", "Mg", "Mg", "Mg", "Mg", "Mg", "Mg", "Mg", "Mg", "Mg", "Mg", "Al", "Al", "Al", "Al", "Al", "Al", "Al", "Ru", "Ru", "Ru", "Ru", "Ru", "Ru", "Ru", "Al", "Al", "Al", "Al", "Al", "Al", "Al", "Ru", "Ru", "Ru", "Ru", "Ru", "Ru", "Ru", "Al", "Al", "Al", "Al", "Al", "Al", "Al", "Ru", "Ru", "Ru", "Ru", "Ru", "Ru", "Ru", "Al", "Al", "Al", "Al", "Al", "Al", "Al", "Ru", "Ru", "Ru", "Ru", "Ru", "Ru", "Ru"], "positions_angstrom": [[-10.383, 13.349, 5.5], [-10.383, 16.316, 5.5], [-7.416, 10.383, 5.5], [-7.416, 13.349, 5.5], [-4.45, 7.416, 5.5], [-4.45, 10.383, 5.5], [-1.483, 4.45, 5.5], [-1.483, 7.416, 5.5], [1.483, 1.483, 5.5], [1.483, 4.45, 5.5], [-8.899, 14.832, 5.54], [-11.866, 14.832, 5.54], [-5.933, 11.866, 5.54], [-8.899, 11.866, 5.54], [-2.966, 8.899, 5.54], [-5.933, 8.899, 5.54], [-0.0, 5.933, 5.54], [-2.966, 5.933, 5.54], [2.966, 2.966, 5.54], [-0.0, 2.966, 5.54], [-11.866, 11.866, 7.622], [-11.866, 14.832, 7.622], [-8.899, 8.899, 7.622], [-8.899, 11.866, 7.622], [-5.933, 5.933, 7.622], [-5.933, 8.899, 7.622], [-2.966, 2.966, 7.622], [-2.966, 5.933, 7.622], [0.0, 0.0, 7.622], [-0.0, 2.966, 7.622], [-10.383, 13.349, 7.622], [-10.383, 16.316, 7.622], [-7.416, 10.383, 7.622], [-7.416, 13.349, 7.622], [-4.45, 7.416, 7.622], [-4.45, 10.383, 7.622], [-1.483, 4.45, 7.622], [-1.483, 7.416, 7.622], [1.483, 1.483, 7.622], [1.483, 4.45, 7.622], [-10.39, 13.36, 9.723], [-10.379, 16.315, 9.726], [-7.414, 10.382, 9.74], [-7.421, 13.356, 9.732], [-4.441, 7.411, 9.728], [-4.441, 10.376, 9.733], [-1.495, 4.463, 9.719], [-1.485, 7.42, 9.73], [1.5, 1.469, 9.715], [1.486, 4.449, 9.706], [-11.87, 11.873, 9.727], [-11.865, 14.834, 9.715], [-8.899, 8.9, 9.742], [-8.908, 11.876, 9.739], [-5.926, 5.929, 9.728], [-5.924, 8.892, 9.736], [-2.965, 2.966, 9.727], [-2.966, 5.934, 9.721], [0.003, -0.0, 9.723], [0.004, 2.964, 9.721], [-8.914, 14.856, 11.805], [-11.862, 14.836, 11.877], [-5.926, 11.862, 11.803], [-8.932, 11.903, 11.869], [-2.946, 8.888, 11.811], [-5.898, 8.869, 11.874], [-0.002, 5.939, 11.793], [-2.966, 5.938, 11.887], [2.982, 2.958, 11.793], [0.011, 2.958, 11.778], [-10.404, 13.378, 11.886], [-13.35, 13.357, 11.857], [-7.412, 10.38, 11.882], [-10.401, 10.406, 11.858], [-4.428, 7.401, 11.893], [-7.393, 7.398, 11.859], [-1.481, 4.449, 11.863], [-4.442, 4.447, 11.862], [1.494, 1.475, 11.868], [-1.474, 1.477, 11.823], [-0.652, 6.611, 14.552], [-2.832, 8.783, 14.301], [-4.948, 10.908, 14.664], [-7.021, 12.982, 14.708], [-9.126, 15.077, 14.339], [-11.324, 17.279, 14.487], [-13.402, 19.367, 14.754], [-1.05, 4.049, 14.604], [-3.163, 6.151, 14.242], [-5.457, 8.45, 14.32], [-7.472, 10.47, 14.669], [-9.467, 12.459, 14.368], [-11.747, 14.734, 14.226], [-13.899, 16.897, 14.556], [-2.212, 5.206, 16.554], [-4.281, 7.275, 16.429], [-6.361, 9.356, 16.617], [-8.565, 11.56, 16.639], [-10.658, 13.651, 16.442], [-12.727, 15.721, 16.524], [-14.875, 17.871, 16.678], [0.347, 5.615, 16.658], [-1.766, 7.727, 16.539], [-3.829, 9.79, 16.572], [-5.976, 11.938, 16.679], [-8.138, 14.099, 16.591], [-10.208, 16.169, 16.529], [-12.306, 18.269, 16.642], [-0.684, 6.648, 18.689], [-2.803, 8.766, 18.689], [-4.922, 10.885, 18.689], [-7.041, 13.004, 18.689], [-9.16, 15.123, 18.689], [-11.278, 17.242, 18.689], [-13.397, 19.361, 18.689], [-1.108, 4.105, 18.69], [-3.226, 6.224, 18.69], [-5.345, 8.343, 18.69], [-7.464, 10.462, 18.69], [-9.583, 12.58, 18.69], [-11.702, 14.699, 18.69], [-13.821, 16.818, 18.69], [-2.167, 5.164, 20.794], [-4.286, 7.283, 20.794], [-6.405, 9.402, 20.794], [-8.524, 11.521, 20.794], [-10.643, 13.64, 20.794], [-12.762, 15.759, 20.794], [-14.881, 17.878, 20.794], [0.376, 5.588, 20.795], [-1.743, 7.707, 20.795], [-3.862, 9.826, 20.795], [-5.981, 11.945, 20.795], [-8.1, 14.064, 20.795], [-10.219, 16.183, 20.795], [-12.338, 18.302, 20.795]]}, "structure_relaxed_by_DFT": {"cell_angstrom": [[2.966, 2.966, 0.0], [-14.832, 14.832, 0.0], [0.0, 0.0, 26.295]], "elements": ["O", "O", "O", "O", "O", "O", "O", "O", "O", "O", "Mg", "Mg", "Mg", "Mg", "Mg", "Mg", "Mg", "Mg", "Mg", "Mg", "O", "O", "O", "O", "O", "O", "O", "O", "O", "O", "Mg", "Mg", "Mg", "Mg", "Mg", "Mg", "Mg", "Mg", "Mg", "Mg", "O", "O", "O", "O", "O", "O", "O", "O", "O", "O", "Mg", "Mg", "Mg", "Mg", "Mg", "Mg", "Mg", "Mg", "Mg", "Mg", "O", "O", "O", "O", "O", "O", "O", "O", "O", "O", "Mg", "Mg", "Mg", "Mg", "Mg", "Mg", "Mg", "Mg", "Mg", "Mg", "Al", "Al", "Al", "Al", "Al", "Al", "Al", "Ru", "Ru", "Ru", "Ru", "Ru", "Ru", "Ru", "Al", "Al", "Al", "Al", "Al", "Al", "Al", "Ru", "Ru", "Ru", "Ru", "Ru", "Ru", "Ru", "Al", "Al", "Al", "Al", "Al", "Al", "Al", "Ru", "Ru", "Ru", "Ru", "Ru", "Ru", "Ru", "Al", "Al", "Al", "Al", "Al", "Al", "Al", "Ru", "Ru", "Ru", "Ru", "Ru", "Ru", "Ru"], "positions_angstrom": [[-10.383, 13.349, 5.5], [-10.383, 16.316, 5.5], [-7.416, 10.383, 5.5], [-7.416, 13.349, 5.5], [-4.45, 7.416, 5.5], [-4.45, 10.383, 5.5], [-1.483, 4.45, 5.5], [-1.483, 7.416, 5.5], [1.483, 1.483, 5.5], [1.483, 4.45, 5.5], [-8.899, 14.832, 5.54], [-11.866, 14.832, 5.54], [-5.933, 11.866, 5.54], [-8.899, 11.866, 5.54], [-2.966, 8.899, 5.54], [-5.933, 8.899, 5.54], [0.0, 5.933, 5.54], [-2.966, 5.933, 5.54], [2.966, 2.966, 5.54], [0.0, 2.966, 5.54], [-11.866, 11.866, 7.622], [-11.866, 14.832, 7.622], [-8.899, 8.899, 7.622], [-8.899, 11.866, 7.622], [-5.933, 5.933, 7.622], [-5.933, 8.899, 7.622], [-2.966, 2.966, 7.622], [-2.966, 5.933, 7.622], [0.0, 0.0, 7.622], [0.0, 2.966, 7.622], [-10.383, 13.349, 7.622], [-10.383, 16.316, 7.622], [-7.416, 10.383, 7.622], [-7.416, 13.349, 7.622], [-4.45, 7.416, 7.622], [-4.45, 10.383, 7.622], [-1.483, 4.45, 7.622], [-1.483, 7.416, 7.622], [1.483, 1.483, 7.622], [1.483, 4.45, 7.622], [-10.389, 13.358, 9.734], [-10.377, 16.312, 9.729], [-7.414, 10.382, 9.741], [-7.424, 13.358, 9.735], [-4.445, 7.414, 9.742], [-4.439, 10.374, 9.741], [-1.494, 4.462, 9.723], [-1.491, 7.426, 9.734], [1.496, 1.472, 9.721], [1.485, 4.449, 9.71], [-11.87, 11.872, 9.72], [-11.866, 14.834, 9.702], [-8.9, 8.901, 9.723], [-8.908, 11.876, 9.722], [-5.929, 5.93, 9.725], [-5.925, 8.893, 9.722], [-2.964, 2.965, 9.71], [-2.966, 5.935, 9.708], [0.001, 0.0, 9.708], [0.003, 2.964, 9.711], [-8.92, 14.858, 11.834], [-11.859, 14.83, 11.88], [-5.932, 11.867, 11.786], [-8.937, 11.907, 11.868], [-2.949, 8.887, 11.862], [-5.894, 8.865, 11.884], [-0.008, 5.944, 11.776], [-2.978, 5.949, 11.881], [2.984, 2.953, 11.782], [0.01, 2.96, 11.8], [-10.404, 13.375, 11.852], [-13.357, 13.36, 11.807], [-7.416, 10.385, 11.85], [-10.395, 10.397, 11.821], [-4.431, 7.402, 11.86], [-7.409, 7.413, 11.826], [-1.487, 4.456, 11.83], [-4.436, 4.44, 11.813], [1.496, 1.474, 11.83], [-1.478, 1.48, 11.793], [-0.641, 6.595, 14.532], [-2.84, 8.79, 14.25], [-4.951, 10.905, 14.65], [-7.024, 12.979, 14.689], [-9.114, 15.065, 14.304], [-11.337, 17.289, 14.47], [-13.403, 19.36, 14.739], [-1.046, 4.036, 14.59], [-3.167, 6.153, 14.25], [-5.464, 8.45, 14.306], [-7.477, 10.465, 14.666], [-9.465, 12.451, 14.361], [-11.743, 14.728, 14.237], [-13.911, 16.9, 14.536], [-2.21, 5.2, 16.543], [-4.283, 7.272, 16.414], [-6.358, 9.347, 16.608], [-8.571, 11.56, 16.629], [-10.657, 13.646, 16.431], [-12.732, 15.721, 16.511], [-14.875, 17.864, 16.662], [0.349, 5.607, 16.644], [-1.767, 7.723, 16.514], [-3.831, 9.787, 16.551], [-5.979, 11.935, 16.654], [-8.138, 14.093, 16.574], [-10.209, 16.165, 16.505], [-12.311, 18.267, 16.63], [-0.686, 6.643, 18.663], [-2.805, 8.762, 18.663], [-4.924, 10.881, 18.663], [-7.042, 13.0, 18.663], [-9.161, 15.119, 18.663], [-11.28, 17.238, 18.663], [-13.399, 19.357, 18.663], [-1.11, 4.101, 18.663], [-3.228, 6.22, 18.663], [-5.347, 8.338, 18.663], [-7.466, 10.457, 18.663], [-9.585, 12.576, 18.663], [-11.704, 14.695, 18.663], [-13.823, 16.814, 18.663], [-2.169, 5.16, 20.768], [-4.288, 7.279, 20.768], [-6.407, 9.398, 20.768], [-8.526, 11.517, 20.768], [-10.645, 13.636, 20.768], [-12.764, 15.755, 20.768], [-14.882, 17.874, 20.768], [0.374, 5.584, 20.768], [-1.745, 7.703, 20.768], [-3.864, 9.822, 20.768], [-5.983, 11.941, 20.768], [-8.102, 14.06, 20.768], [-10.221, 16.178, 20.768], [-12.34, 18.297, 20.768]]}, "run_times": ["search of a film's placings with PET-MAD (136 atoms): 49 s on 16 vCPUs (Intel Xeon).", "r²SCAN+rVV10 relaxation of a slab, 5 runs (56 to 136 atoms): 31 to 342 s each on 16 vCPUs (AMD EPYC, Intel Xeon).", "r²SCAN+rVV10 levels of a slab (136 atoms): 55 s on 16 vCPUs (AMD EPYC)."]}